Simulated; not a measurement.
{"formula": "CsHgTaCl6", "space_group": "P312", "property": "refractive index and optical absorption", "method": {"name": "r²SCAN+rVV10 by independent particles, moved to HSE06's gap, without excitons, local fields, phonons or spin–orbit coupling", "program": "dft", "known_error": "In our tests on 54 crystals with direct gaps over 1.2 eV, it missed the refractive index measured below the gap by 3% on average, while Abbe numbers were about a quarter too high, and absorption near the edge was often only half the measured."}, "notes": ["If p, d or f levels of Hg form a band edge, spin–orbit coupling mixes them, which can brighten a weak or forbidden transition, though not one that parity forbids.", "The onsets share the error of HSE06's gap. We have no test on such crystals, and in our tests on other compounds of early transition metals HSE06 was usually wider than the measured gap, mostly an edge of absorption, by 0.4 to 1.0 eV.", "The remaining notes are on the crystal's structure and ground state.", "The gap of a halide in r²SCAN+rVV10 is typically 25 to 35% too narrow, by our tests.", "With spin–orbit coupling a gap in r²SCAN+rVV10 is usually too narrow, so it needn't be nearer the real one than the gap without."], "caution": "Some of these results are doubtful; see the notes after them.", "values": {"refractive_index_at_long_wavelengths": 1.98, "electronic_permittivity": 3.91, "refractive_index_at_589_nm": 2.64, "refractive_index_at_589_nm_by_polarisation": {"across c": 2.94, "along c": 1.92}, "birefringence_at_long_wavelengths": 0.218, "birefringence_at_589_nm": 1.017, "abbe_number": null, "onset_of_direct_absorption_at_1_per_μm_eV": 2.24, "onset_above_band_gap_eV": 0.04, "onset_of_direct_absorption_at_10_per_μm_eV": 2.24, "direct_absorption_at_589_nm_per_μm": 0, "efficiency_of_an_ideal_solar_cell_0.5_μm_thick_by_direct_absorption_percent": 11.2}, "structure": {"cell": {"a": 7.971, "c": 5.911}, "sites": [["Cs", "1a", 0, 0, 0], ["Hg", "1d", "1/3", "2/3", 0.5], ["Ta", "1f", "2/3", "1/3", 0.5], ["Cl", "6l", 0.4236, 0.0919, 0.7293]], "relaxed_in": "r²SCAN+rVV10", "starting_structure": "a calculated one from the Alexandria database"}, "ground_state": {"method": "r²SCAN+rVV10", "program": "dft", "energy_above_hull_meV_per_atom": 135, "magnetic_order": "none"}, "notes_on_the_results": {"notes": ["Every transition is moved up by 0.40 eV, which makes the least direct gap 2.24 eV, as in HSE06. The band gap in HSE06 is 2.20 eV, and without phonons nothing is absorbed between the two.", "The transition across r²SCAN+rVV10's least direct gap, at L, is weak: its Kane energy 2|p|²/m is 0.34 eV, as a mean over polarisations (0.50 across c and 0.03 along c). The first transition at that point whose mean Kane energy is 1 eV or more lies 1.99 eV higher. But absorption is strong just above that gap, so the transition across the least direct gap doesn't describe the edge.", "The polarisations' onsets lie close together: their spread, from where one reaches 1 per μm to where all do, is 0.01 eV.", "Up to 9 eV, the mean ε₂, smoothed by 0.1 eV, has 5 peaks, of which the lowest in energy and the most prominent are 8.0 at 2.4 eV, 5.1 at 4.8 eV, 2.7 at 7.4 eV and 4.0 at 8.6 eV.", "The mean index doesn't rise from 656 nm to 486, where it is 2.31 and 0.74, so it has no Abbe number.", "Sunlight (AM1.5G) offers 10.7 mA/cm² above the band gap of 2.20 eV, of which a film 500 nm thick on a mirror, with no reflection at its front, absorbs 6.5. With only the radiative loss of a perfect absorber with that gap, a film's efficiency would be 11.2%.", "Spin–orbit coupling, which is left out, narrows the least direct gap by 0.10 eV, and may move the onsets by as much."]}, "run_times": {"this_property": ["HSE06 single point with band energies (9 atoms, 36 k-points, bands at 5 k-points): 24 s on 16 vCPUs (Intel Xeon).", "r²SCAN+rVV10 single point with independent-particle optics (9 atoms, 80 k-points, 103 bands, k·p interpolation between the k-points): 47 s on 4 vCPUs (Intel Xeon).", "r²SCAN+rVV10 single point with independent-particle optics (9 atoms, 80 k-points, 1 k-point for the optics, 24 empty bands): 39 s on 4 vCPUs (Intel Xeon).", "Together these used 12 vCPU-minutes."]}}